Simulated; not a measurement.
{"formula": "Rb2Pu3O8(TeO3)2", "space_group": "P-1", "property": "band gap", "method": {"name": "HSE06, without phonons or spin–orbit coupling", "program": "dft", "known_error": "We have no test on such magnets, and in our tests on four magnetic dioxides of actinides HSE06 missed the measured gap by 0.3 eV on average."}, "notes": ["Spin–orbit coupling, which is left out, splits a partly filled f shell, and may change this gap markedly.", "The remaining notes are on the crystal's structure and ground state.", "A partly filled 5f shell has several states in r²SCAN, and a calculation can end in one that is up to 0.1 eV per atom above the lowest, with another gap and another ranking of the magnetic orders.", "r²SCAN puts the filled 5f levels of plutonium too high and the empty ones too low, so the real gap may be much wider than r²SCAN's, as it was by 1.5 to 2 eV in our tests of three dioxides.", "r²SCAN can choose the wrong magnetic order, or give one to a crystal that really has none."], "caution": "The crystal's structure or ground state is in some doubt; see the notes after the results.", "values": {"band_gap_eV": 2.86, "gap_type": "direct", "valence_top_at": "Γ", "conduction_bottom_at": "Γ", "least_direct_gap_eV": 2.86, "band_gap_with_spin_orbit_eV": null}, "structure": {"cell": {"a": 6.955, "b": 7.049, "c": 8.322, "alpha": 105.53, "beta": 100.06, "gamma": 100.28}, "sites": [["Rb", "2i", 0.2884, 0.6213, 0.1807], ["Pu", "1a", 0, 0, 0], ["Pu", "2i", 0.399, 0.8201, 0.7779], ["Te", "2i", 0.1432, 0.3101, 0.4625], ["O", "2i", 0.0316, 0.7586, 0.7558], ["O", "2i", 0.0477, 0.2007, 0.9085], ["O", "2i", 0.2004, 0.5916, 0.5023], ["O", "2i", 0.3169, 0.9858, 0.0288], ["O", "2i", 0.3577, 0.261, 0.3647], ["O", "2i", 0.381, 0.0233, 0.6939], ["O", "2i", 0.4055, 0.6072, 0.854]], "relaxed_in": "r²SCAN", "starting_structure": "a guess, made by putting other elements into another crystal's structure, and relaxing or resizing it with learned potentials"}, "ground_state": {"method": "r²SCAN", "program": "dft", "energy_above_hull_meV_per_atom": 21, "band_gap_eV": 1.18, "band_gap_with_spin_orbit_eV": 1.06, "magnetic_order": "ferrimagnetic", "kind_of_order_is_decided_in_this_method": false}, "notes_on_the_results": {"notes": ["Both edges belong to the majority spin.", "HSE06 with spin–orbit coupling isn't set up here for magnets. The change that the coupling makes in r²SCAN would leave a gap of 2.73 eV, but what it does to this partly filled shell there needn't hold in HSE06.", "The remaining notes are on the crystal's structure and ground state.", "The ground state's moments on plutonium are the spins alone, without the orbital moments that spin–orbit coupling brings. The real moments on plutonium, and their order, may be quite different, or they may vanish.", "The magnetic order is undecided, since the runs disagree on how the lowest states rank.", "Against the structure on which the magnetic orders were first compared, the lowest one's relaxation shifts atoms by up to 0.10 Å."]}, "run_times": {"this_property": ["HSE06 single point with band energies, 2 runs (21 atoms, 3×3×3 k-mesh, bands at 7 k-points, spin-polarised): 19 to 36 min each on 16 vCPUs (Intel Xeon).", "PBEsol+U single point, 2 runs (21 atoms, 8 k-points, spin-polarised): 57 s to 7.1 min each on 4 vCPUs (Intel Xeon).", "PBEsol+U search for the lowest filling of the orbitals (21 atoms, 8 k-points, spin-polarised, light settings): 16 min on 4 vCPUs (Intel Xeon).", "Together these used 16 vCPU-hours."]}}